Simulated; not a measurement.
{"formula": "LuNiO3", "space_group": "P2_1/c", "property": "phonon spectrum", "method": {"name": "harmonic phonons by finite displacements in r²SCAN+U", "program": "The DFT code for the forces and phonopy 4.13 for the dynamical matrices, with our own scripts for the force constants, their interpolation and the sums", "known_error": "In our tests of r²SCAN on magnetic insulators, mostly with a U, the highest optical frequency at Γ, without any longitudinal shift, was typically 1% from the measured one and at worst 35% (17 crystals), and the entropy, which lacks the spins' part, up to 22% too low (4). Those tests had phonopy's usual interpolation, and not this one, which hasn't been tested against measurement. It's least sure for the softest sound waves, which it can make too stiff or too soft, and so for the displacements, above all in layers, chains or molecules."}, "notes": ["The force constants are from frozen waves at 10 distinct wavevectors, on a superlattice that is at least 14 Å across.", "The sums over the modes are given whether or not the crystal survives to each temperature, and leave out anharmonicity, thermal expansion and the spins' part.", "An instability between the calculated wavevectors could be missed, as could a weak one to a uniform strain.", "The Debye temperature is that of a Debye spectrum with the same mean frequency, and can lie far from the usual one, which rests on the sound waves.", "Wavevectors q are in the reciprocal axes of the conventional cell.", "The remaining notes are on the crystal's structure and ground state.", "The measured crystal that matches it was made under high pressure, and may be only metastable at normal pressure.", "In our tests on oxides of divalent Mn or Ni, the gap in r²SCAN with a U was mostly too narrow, by up to 1.8 eV.", "r²SCAN+U can choose the wrong magnetic order, or give one to a crystal that really has none."], "caution": "Some of these results are doubtful; see the notes after them.", "values": {"has_imaginary_modes": false, "highest_frequency_cm-1": 606, "optical_frequencies_at_gamma_cm-1": [80, 102, 107, 117, 127, 133, 134, 136, 162, 172, 178, 179, 192, 200, 227, 268, 270, 284, 284, 291, 293, 301, 302, 304, 316, 335, 348, 348, 352, 364, 377, 396, 422, 434, 437, 447, 450, 457, 466, 481, 481, 483, 505, 508, 511, 524, 525, 532, 534, 545, 548, 557, 564, 575, 581, 599, 604], "frequencies_at_zone_boundary_cm-1": {"q = (0, 0, 1/2)": [63, 63, 75, 75, 102, 102, 111, 111, 131, 131, 146, 146, 176, 176, 194, 194, 225, 225, 266, 266, 273, 273, 280, 280, 300, 300, 313, 313, 344, 344, 354, 354, 383, 383, 416, 416, 429, 429, 448, 448, 466, 466, 484, 484, 507, 507, 522, 522, 524, 524, 546, 546, 554, 554, 558, 558, 578, 578, 604, 604], "q = (0, 1/2, 1/2)": [80, 80, 82, 82, 100, 100, 106, 106, 134, 134, 136, 136, 216, 216, 216, 216, 233, 233, 246, 246, 247, 247, 263, 263, 268, 268, 315, 315, 343, 343, 377, 377, 391, 391, 418, 418, 451, 451, 461, 461, 493, 493, 498, 498, 503, 503, 524, 524, 526, 526, 541, 541, 548, 548, 563, 563, 567, 567, 604, 604], "q = (1/2, 0, 1/2)": [80, 80, 94, 94, 96, 96, 109, 109, 119, 119, 141, 141, 183, 183, 223, 223, 226, 226, 246, 246, 257, 257, 273, 273, 293, 293, 316, 316, 332, 332, 364, 364, 392, 392, 425, 425, 441, 441, 462, 462, 477, 477, 487, 487, 498, 498, 507, 507, 522, 522, 534, 534, 564, 564, 567, 567, 596, 596, 602, 602], "q = (1/2, 1/2, 1/2)": [82, 82, 92, 92, 98, 98, 101, 101, 127, 127, 160, 160, 182, 182, 205, 205, 227, 227, 238, 238, 273, 273, 276, 276, 285, 285, 311, 311, 334, 334, 362, 362, 404, 404, 409, 409, 443, 443, 455, 455, 466, 466, 475, 475, 494, 494, 510, 510, 510, 510, 523, 523, 566, 566, 573, 573, 588, 588, 604, 604], "q = (1/2, 1/2, 0)": [82, 82, 87, 87, 96, 96, 102, 102, 135, 135, 141, 141, 210, 210, 212, 212, 234, 234, 243, 243, 251, 251, 261, 261, 289, 289, 293, 293, 346, 346, 374, 374, 396, 396, 413, 413, 432, 432, 458, 458, 469, 469, 481, 481, 491, 491, 507, 507, 521, 521, 546, 546, 562, 562, 571, 571, 586, 586, 601, 601], "q = (0, 1/2, 0)": [83, 83, 88, 88, 110, 110, 116, 116, 126, 126, 133, 133, 171, 171, 227, 227, 229, 229, 237, 237, 261, 261, 265, 265, 299, 299, 324, 324, 335, 335, 353, 353, 391, 391, 421, 421, 445, 445, 467, 467, 487, 487, 497, 497, 501, 501, 507, 507, 528, 528, 535, 535, 551, 551, 565, 565, 579, 579, 602, 602], "q = (1/2, 0, 0)": [87, 91, 94, 94, 103, 105, 107, 111, 116, 117, 124, 129, 219, 221, 222, 226, 227, 230, 233, 237, 239, 256, 261, 266, 268, 283, 310, 319, 337, 354, 362, 377, 385, 396, 417, 420, 440, 451, 452, 467, 480, 494, 496, 498, 500, 501, 507, 514, 518, 530, 536, 542, 554, 559, 569, 571, 584, 592, 601, 602]}, "dispersion_cm-1": {"(ζ, 0, 0)": {"ζ = 0": [0, 0, 0, 80, 102, 107, 117, 127, 133, 134, 136, 162, 172, 178, 179, 192, 200, 227, 268, 270, 284, 284, 291, 293, 301, 302, 304, 316, 335, 348, 348, 352, 364, 377, 396, 422, 434, 437, 447, 450, 457, 466, 481, 481, 483, 505, 508, 511, 524, 525, 532, 534, 545, 548, 557, 564, 575, 581, 599, 604], "ζ = 1/4*": [57, 64, 89, 96, 98, 104, 108, 118, 121, 121, 133, 150, 189, 193, 199, 206, 211, 226, 249, 265, 266, 269, 276, 279, 291, 295, 313, 314, 336, 351, 359, 371, 378, 384, 418, 420, 431, 431, 455, 465, 471, 476, 490, 495, 501, 505, 507, 510, 519, 521, 535, 545, 550, 554, 557, 568, 585, 589, 601, 604], "ζ = 1/2": [87, 91, 94, 94, 103, 105, 107, 111, 116, 117, 124, 129, 219, 221, 222, 226, 227, 230, 233, 237, 239, 256, 261, 266, 268, 283, 310, 319, 337, 354, 362, 377, 385, 396, 417, 420, 440, 451, 452, 467, 480, 494, 496, 498, 500, 501, 507, 514, 518, 530, 536, 542, 554, 559, 569, 571, 584, 592, 601, 602]}, "(0, ζ, 0)": {"ζ = 0": [0, 0, 0, 80, 102, 107, 117, 127, 133, 134, 136, 162, 172, 178, 179, 192, 200, 227, 268, 270, 284, 284, 291, 293, 301, 302, 304, 316, 335, 348, 348, 352, 364, 377, 396, 422, 434, 437, 447, 450, 457, 466, 481, 481, 483, 505, 508, 511, 524, 525, 532, 534, 545, 548, 557, 564, 575, 581, 599, 604], "ζ = 1/4*": [49, 52, 83, 84, 104, 106, 115, 121, 122, 131, 132, 152, 170, 184, 197, 207, 216, 220, 259, 262, 269, 272, 277, 282, 299, 304, 315, 327, 334, 339, 345, 361, 380, 385, 415, 419, 431, 443, 450, 465, 476, 483, 485, 492, 496, 500, 504, 514, 516, 526, 528, 545, 548, 555, 566, 568, 572, 574, 600, 604], "ζ = 1/2": [83, 83, 88, 88, 110, 110, 116, 116, 126, 126, 133, 133, 171, 171, 227, 227, 229, 229, 237, 237, 261, 261, 265, 265, 299, 299, 324, 324, 335, 335, 353, 353, 391, 391, 421, 421, 445, 445, 467, 467, 487, 487, 497, 497, 501, 501, 507, 507, 528, 528, 535, 535, 551, 551, 565, 565, 579, 579, 602, 602]}, "(0, 0, ζ)": {"ζ = 0": [0, 0, 0, 80, 102, 107, 117, 127, 133, 134, 136, 162, 172, 178, 179, 192, 200, 227, 268, 270, 284, 284, 291, 293, 301, 302, 304, 316, 335, 348, 348, 352, 364, 377, 396, 422, 434, 437, 447, 450, 457, 466, 481, 481, 483, 505, 508, 511, 524, 525, 532, 534, 545, 548, 557, 564, 575, 581, 599, 604], "ζ = 1/4*": [33, 40, 63, 81, 99, 100, 111, 121, 131, 136, 138, 157, 177, 178, 191, 197, 199, 233, 263, 272, 275, 278, 279, 288, 300, 302, 311, 314, 343, 349, 351, 353, 372, 379, 404, 423, 430, 432, 447, 450, 463, 465, 480, 485, 498, 509, 512, 522, 522, 530, 533, 541, 546, 550, 555, 562, 576, 581, 601, 605], "ζ = 1/2": [63, 63, 75, 75, 102, 102, 111, 111, 131, 131, 146, 146, 176, 176, 194, 194, 225, 225, 266, 266, 273, 273, 280, 280, 300, 300, 313, 313, 344, 344, 354, 354, 383, 383, 416, 416, 429, 429, 448, 448, 466, 466, 484, 484, 507, 507, 522, 522, 524, 524, 546, 546, 554, 554, 558, 558, 578, 578, 604, 604]}}, "density_of_states": {"bin_width_cm-1": 40, "percent_of_modes": [0, 2, 11, 6, 3, 7, 9, 6, 5, 5, 6, 7, 12, 8, 8, 3]}, "mean_frequency_cm-1": 347, "mean_frequency_by_element_cm-1": {"Lu": 129, "Ni": 303, "O": 434}, "debye_temperature_of_the_mean_frequency_K": 665, "widest_gap_cm-1": 0, "zero_point_energy_meV_per_atom": 64.5, "vibrational_free_energy_meV_per_atom": {"50 K": 64, "100 K": 63, "200 K": 54, "298 K": 38, "600 K": -48, "1000 K": -218}, "vibrational_entropy_J_per_K_mol_atoms": {"50 K": 1.2, "100 K": 4.6, "200 K": 12.3, "298 K": 19.3, "600 K": 34.4, "1000 K": 46.6}, "isochoric_heat_capacity_J_per_K_mol_atoms": {"50 K": 2.8, "100 K": 7.4, "200 K": 15.2, "298 K": 19.4, "600 K": 23.3, "1000 K": 24.3}, "isochoric_specific_heat_at_298_K_J_per_g_K": 0.344, "mean_on_site_force_constant_N_per_m": {"Lu": 221, "Ni": 373, "O": 192}, "rms_displacement_along_one_axis_at_298_K_Å": {"Lu": 0.064, "Ni": 0.055, "O": 0.073}, "rms_displacement_along_one_axis_at_0_K_Å": {"Lu": 0.03, "Ni": 0.034, "O": 0.053}, "rms_displacement_by_axis_at_298_K_Å": {"Lu": {"a": 0.066, "b": 0.058, "c": 0.066}, "Ni": {"a": 0.057, "b": 0.055, "c": 0.055}, "O": {"a": 0.073, "b": 0.071, "c": 0.074}}}, "structure": {"cell": {"a": 5.107, "b": 5.483, "c": 8.932, "beta": 124.67}, "sites": [["Lu", "4e", 0.2272, 0.0776, 0.7494], ["Ni", "2a", 0, 0, 0], ["Ni", "2d", 0.5, 0, 0.5], ["O", "4e", 0.143, 0.187, 0.4458], ["O", "4e", 0.2604, 0.7028, 0.4422], ["O", "4e", 0.3696, 0.0373, 0.2567]], "relaxed_in": "r²SCAN+U (U = 2.4 eV on Ni)", "starting_structure": "a measured one from the Crystallography Open Database"}, "ground_state": {"method": "r²SCAN+U", "program": "dft", "energy_above_hull_meV_per_atom": 0, "magnetic_order": "ferromagnetic"}, "notes_on_the_results": {"notes": ["For the interpolation, each force constant is shared among its pair's periodic images, with weights that fall as the seventh power of their distance, and the shares are then adjusted to meet Born and Huang's conditions of rotational invariance and zero stress. That leaves the modes at the superlattice's own wavevectors as they were calculated.", "No Born charges could be had, so the LO–TO splitting is left out near Γ, and the top of each band of modes may be too low. So may the highest frequency, and any gap between the bands may be too wide or not be real.", "The zone's boundary is listed only where a wave doubles the cell. The softest mode there has 71% of its kinetic energy on Lu, 15% on Ni and 14% on O, and moves the atoms mostly along a. Lu moves furthest.", "The spectrum has no gap wider than 6 cm⁻¹.", "The forces are those of its calculated ferromagnetic order at 0 K.", "The dispersion's lines are in the reciprocal axes of the conventional cell, and run from Γ up to the wave that doubles the primitive cell. A point with * is interpolated, which is least sure for the lowest branches, and can make a real mode imaginary, or an imaginary one real. Without the LO–TO splitting, its longitudinal modes may be too low at ζ = 0, and any interpolated point is less sure."]}, "run_times": {"this_property": ["r²SCAN+U single point, 206 runs (spin-polarised): from 46 s (20 atoms, 256 k-points) to 12 min (80 atoms, 64 k-points) on 16 vCPUs, summing to 18 h.", "PBEsol+U single point, 12 runs (20 atoms, spin-polarised): from 11 s (24 k-points, light settings) to 35 s (54 k-points) on 4 vCPUs (AMD EPYC), summing to 4.2 min.", "PBEsol+U single point (20 atoms, 192 k-points, spin-polarised): 23 s on 16 vCPUs (AMD EPYC).", "PBEsol+U search for the lowest filling of the orbitals, 2 runs (20 atoms, 12 k-points, spin-polarised, light settings): 17 to 41 s each on 4 vCPUs (AMD EPYC).", "PBEsol+U relaxation, 2 runs (20 atoms, spin-polarised): 29 s (96 k-points, 8 steps) and 70 s (420 k-points, 5 steps) on 16 vCPUs (AMD EPYC).", "PBEsol+U single point with band energies, 4 runs (20 atoms, 420 k-points, spin-polarised): from 32 s (bands at 82 k-points) to 59 s (bands at 203 k-points) on 16 vCPUs, summing to 3.1 min.", "phonopy, phonon spectrum and thermal properties from given force constants (20 atoms): 3 s on 4 vCPUs (AMD EPYC).", "phonopy, phonon spectrum and thermal properties from given force constants (20 atoms): 7 s on 1 vCPU (Intel Xeon).", "phonopy, phonon density of states from given force constants (20 atoms): 2 s on 1 vCPU (Intel Xeon).", "phonopy, phonon dispersion from given force constants (20 atoms): 1 s on 1 vCPU (Intel Xeon).", "Together these used 285 vCPU-hours."]}}